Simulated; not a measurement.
{"formula": "Mg4Ag2Au", "space_group": "R-3m", "property": "Bader charges", "method": {"name": "r²SCAN, with Bader's analysis of the density", "program": "our DFT code", "known_error": "In our tests on over 100 crystals, our DFT code's and VASP's mean charges of an element differed by 0.01 e in the median, and by about 0.3 e at most, in perchlorates, where our DFT code's match a calculation with all the electrons."}, "notes": ["Sites are numbered by element in the order of the structure's list, and are given only where an element's atoms differ by 0.05 e or more.", "A Bader charge is not an oxidation state: in a salt it's usually smaller, and in an alloy it also counts how the atoms share the space.", "Our own script averages the atoms' charges, and gives any maximum of the density on a bond between two like atoms of a non-metal or metalloid to those atoms.", "Electrons between the atoms, as in an electride, count as an atom's unless the density has a maximum there.", "The values leave out spin–orbit coupling."], "values": {"mean_charges_e": {"Mg": 1.51, "Ag": -1.95, "Au": -2.16}, "charges_of_unlike_sites_e": {"Mg1": 1.47, "Mg2": 1.55}, "mean_basin_volumes_Å3": {"Mg": 7.3, "Ag": 37.6, "Au": 32.9}}, "structure": {"cell": {"a": 4.623, "c": 22.241}, "sites": [["Mg", "6c", 0, 0, 0.1272], ["Mg", "6c", 0, 0, 0.3774], ["Ag", "6c", 0, 0, 0.2524], ["Au", "3a", 0, 0, 0]], "relaxed_in": "r²SCAN", "starting_structure": "a calculated one from the Alexandria database"}, "ground_state": {"method": "r²SCAN", "program": "our DFT code", "energy_above_hull_meV_per_atom": 75, "magnetic_order": "none"}, "run_times": {"this_property": ["Our DFT code, r²SCAN single point with Bader charges (7 atoms, 864 k-points): 17 s on 4 vCPUs (AMD EPYC)."]}}